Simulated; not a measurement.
{"formula": "BaCr10S16", "space_group": "P-1", "property": "orbital make-up of the electronic states", "method": {"name": "r²SCAN, with Löwdin's projections of the states", "program": "our DFT code", "known_error": "In our tests on 61 crystals, our DFT code and VASP agreed within 0.05 eV on a centre and 1 point on a share nine times in ten, but another choice of orbitals often changes a share by 10 to 60% of itself, and typically moves a centre by 0.1 eV, or by 0.3 for an early metal's d and 0.7 for a metal's p."}, "notes": ["Our DFT code projects the states on free atoms' orbitals, made orthogonal by Löwdin's method, and our own script averages over energy, so counts and shares are approximate.", "A shell's centre is the mean energy of the middle 80% of its filled states, over all its element's atoms, and its marks are the means around their 10% and 90% points. Its count includes its share of the bonds, so a formally empty shell has one too.", "Energies are from the valence-band top, and states are counted down to −17 eV. A shell may have gaps between its marks, so its centre is a mean and needn't be a level. Weight in a distant band can pull a mark far out, and the centre too.", "The shares of the highest filled and the lowest empty state are means over any states that are degenerate with them. Those within 0.3 eV can differ, since a flatter band nearby can outweigh that state.", "The rest of the states lies in shells that aren't named, such as most elements' outer s, or in no orbital, as between the atoms. Most metals' empty p shells aren't projected on, so their neighbours' counts and shares take in part of that weight.", "The empty d shell of Ba is projected on for the shares, and not for the counts.", "The d shell of Ba is wide enough to take in part of the neighbours' states, so its weight in the filled states can be too high.", "These states are calculated without spin–orbit coupling, which would split Ba 5p.", "The remaining notes are on the crystal's structure and ground state.", "r²SCAN can choose the wrong magnetic order, or give one to a crystal that really has none."], "caution": "The crystal's structure or ground state is in some doubt; see the notes after the results.", "values": {"filled_shells": {"Ba 5p": {"electrons_per_atom": 6.0, "centre_eV": -12.99, "lower_mark_eV": -13.4, "upper_mark_eV": -12.2}, "Cr 3d": {"electrons_per_atom": 4.7, "centre_eV": -2.16, "lower_mark_eV": -5.4, "upper_mark_eV": -0.6}, "S 3p": {"electrons_per_atom": 4.7, "centre_eV": -2.94, "lower_mark_eV": -5.0, "upper_mark_eV": -0.8}}, "shares_within_0.3_eV_of_the_valence_band_top_percent": {"S 3p": 64, "Cr 3d": 33, "the rest": 3}, "shares_within_0.3_eV_of_the_conduction_band_bottom_percent": {"Cr 3d": 70, "S 3p": 21, "Ba 5d": 1, "the rest": 8}, "shares_of_the_highest_filled_state_percent": {"S 3p": 53, "Cr 3d": 44, "the rest": 3}, "shares_of_the_lowest_empty_state_percent": {"Cr 3d": 73, "S 3p": 18, "the rest": 8}}, "structure": {"cell": {"a": 6.909, "b": 9.1, "c": 9.274, "alpha": 71.96, "beta": 68.11, "gamma": 79.05}, "sites": [["Ba", "1a", 0, 0, 0], ["Cr", "1b", 0, 0, 0.5], ["Cr", "1f", 0.5, 0, 0.5], ["Cr", "2i", 0.1604, 0.3161, 0.5208], ["Cr", "2i", 0.1836, 0.5863, 0.8383], ["Cr", "2i", 0.3161, 0.4087, 0.1622], ["Cr", "2i", 0.3405, 0.6829, 0.4775], ["S", "2i", 0.0406, 0.5226, 0.6581], ["S", "2i", 0.1297, 0.8296, 0.325], ["S", "2i", 0.1585, 0.335, 0.0121], ["S", "2i", 0.2104, 0.8479, 0.6554], ["S", "2i", 0.2892, 0.1521, 0.3458], ["S", "2i", 0.338, 0.662, 0.9891], ["S", "2i", 0.3692, 0.1705, 0.675], ["S", "2i", 0.46, 0.4778, 0.3417]], "relaxed_in": "r²SCAN", "starting_structure": "a calculated one from the Materials Project"}, "ground_state": {"method": "r²SCAN", "program": "our DFT code", "energy_above_hull_meV_per_atom": 0, "magnetic_order": "ferrimagnetic"}, "notes_on_the_results": {"notes": ["The highest energy at which Ba 5p holds most of the states is −13.11 eV, with no empty range between that and the next filled states.", "The remaining notes are on the crystal's structure and ground state.", "Its opposed Cr moments are equal, as in an antiferromagnet, and it counts as ferrimagnetic only because no symmetry relates their sites.", "In its magnetic order, a distortion shifts atoms by up to 0.06 Å, which is averaged out in the structure that is given.", "Without a U, the gap in r²SCAN of a compound with moments on an open d shell can be several times too narrow."]}, "run_times": {"this_property": ["Our DFT code, r²SCAN single point with density of states, 2 runs (27 atoms, 36 k-points, 441-point k-mesh for the density of states, spin-polarised): 13 to 15 min each on 16 vCPUs (AMD EPYC).", "Of these, the runs added for the analysis of the shells (methods run: r²SCAN) used 4.0 vCPU-hours.", "Of these, the runs added for the analysis of the band edges (methods run: r²SCAN) used 3.6 vCPU-hours.", "A calculation may also rest on runs that weren't added for it."]}}